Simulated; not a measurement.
{"formula": "Tl2Co(H2P2O7)2·2H2O", "space_group": "P-1", "property": "Bader charges", "method": {"name": "r²SCAN+U (U = 2.3 eV on Co), with Bader's analysis of the density", "program": "our DFT code", "known_error": "In our tests on over 100 crystals, our DFT code's and VASP's mean charges of an element differed by 0.01 e in the median, and by about 0.3 e at most, in perchlorates, where our DFT code's match a calculation with all the electrons."}, "notes": ["Sites are numbered by element in the order of the structure's list, and are given only where an element's atoms differ by 0.05 e or more.", "A Bader charge is not an oxidation state: in a salt it's usually smaller, and in an alloy it also counts how the atoms share the space.", "Our own script averages the atoms' charges, and gives any maximum of the density on a bond between two like atoms of a non-metal or metalloid to those atoms.", "The values leave out spin–orbit coupling.", "The remaining notes are on the crystal's structure and ground state.", "In our tests on oxides, the gap in r²SCAN with a U missed measured ones by 0.5 eV on average, and was about as often too wide as too narrow.", "r²SCAN+U can choose the wrong magnetic order, or give one to a crystal that really has none."], "caution": "The crystal's structure or ground state is in some doubt; see the notes after the results.", "values": {"mean_charges_e": {"Tl": 0.88, "Co": 1.51, "H": 0.66, "P": 3.87, "O": -1.5}, "charges_of_unlike_sites_e": {"O1": -1.27, "O2": -1.61, "O3": -1.54, "O4": -1.53, "O5": -1.49, "O6": -1.53, "O7": -1.54, "O8": -1.49}, "mean_basin_volumes_Å3": {"Tl": 31.0, "Co": 9.2, "H": 1.5, "P": 2.9, "O": 16.8}}, "structure": {"cell": {"a": 6.944, "b": 7.432, "c": 7.662, "alpha": 80.66, "beta": 72.16, "gamma": 84.79}, "sites": [["Tl", "2i", 0.3929, 0.7733, 0.1981], ["Co", "1a", 0, 0, 0], ["H", "2i", 0.1226, 0.1844, 0.6484], ["H", "2i", 0.1103, 0.3205, 0.7906], ["H", "2i", 0.2359, 0.4568, 0.0374], ["H", "2i", 0.4381, 0.234, 0.4196], ["P", "2i", 0.1634, 0.228, 0.2615], ["P", "2i", 0.2511, 0.6929, 0.7448], ["O", "2i", 0.0516, 0.2113, 0.7742], ["O", "2i", 0.0753, 0.738, 0.6444], ["O", "2i", 0.194, 0.1054, 0.1158], ["O", "2i", 0.2475, 0.1573, 0.4193], ["O", "2i", 0.2505, 0.4192, 0.1682], ["O", "2i", 0.226, 0.4991, 0.8429], ["O", "2i", 0.2451, 0.8347, 0.866], ["O", "2i", 0.4395, 0.7063, 0.5701]], "relaxed_in": "r²SCAN+U (U = 2.3 eV on Co)", "starting_structure": "a calculated one from the Materials Project"}, "ground_state": {"method": "r²SCAN+U", "program": "our DFT code", "energy_above_hull_meV_per_atom": 0, "magnetic_order": "ferromagnetic", "kind_of_order_is_decided_in_this_method": false}, "notes_on_the_results": {"notes": ["The basins leave out 2% of the cell, where the density is under 0.001 electrons per bohr³.", "The remaining notes are on the crystal's structure and ground state.", "The magnetic order is undecided, since the lowest states are too close to rank with confidence."]}, "run_times": {"this_property": ["Our DFT code, r²SCAN+U single point with Bader charges (31 atoms, 120 k-points, spin-polarised): 86 s on 16 vCPUs (AMD EPYC)."]}}